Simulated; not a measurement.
{"formula": "Rb5Ti2F12", "space_group": "P1", "property": "orbital make-up of the electronic states", "method": {"name": "r²SCAN+U (U = 1.4 eV on Ti), with Löwdin's projections of the states", "program": "our DFT code", "known_error": "In our tests on eleven compounds of Cr to Ni, VASP's U, which acts on other orbitals than our DFT code's, gave the d states 1 to 9 points more of the valence edge, in one made the lowest empty state another band's, and moved the d states' centre up by up to 0.4 eV and the anion's p down by up to 0.6 in the five where those were compared, while another choice of orbitals often changes a share by 10 to 60% of itself."}, "notes": ["Our DFT code projects the states on free atoms' orbitals, made orthogonal by Löwdin's method, and our own script averages over energy, so counts and shares are approximate.", "A shell's centre is the mean energy of the middle 80% of its filled states, over all its element's atoms, and its marks are the means around their 10% and 90% points. Its count includes its share of the bonds, so a formally empty shell has one too.", "What a shell has below the lowest energy that is counted, as in the 2s bands of N, O and F, is left out, so its count can be short.", "Energies are from the valence-band top, and states are counted down to −12 eV, or −17 for Rb 4p. A shell may have gaps between its marks, so its centre is a mean and needn't be a level. Weight in a distant band can pull a mark far out, and the centre too.", "The U lowers the filled states of the shell that it acts on and raises the empty ones, so these figures depend on its size.", "The shares of the highest filled and the lowest empty state are means over any states that are degenerate with them. Those within 0.3 eV can differ, since a flatter band nearby can outweigh that state.", "The rest of the states lies in shells that aren't named, such as most elements' outer s, or in no orbital, as between the atoms. Most metals' empty p shells aren't projected on, so their neighbours' counts and shares take in part of that weight.", "These states are calculated without spin–orbit coupling, which would split Rb 4p.", "The remaining notes are on the crystal's structure and ground state.", "In our tests on five chlorides and bromides, the gap in r²SCAN with a U was up to 1.5 eV too narrow. We have tested no fluoride, whose gap may be several eV too narrow.", "r²SCAN+U can choose the wrong magnetic order, or give one to a crystal that really has none.", "A U can give moments to a compound with one d electron that really has none, as it does the metal SrVO₃, and VO₂, whose ions really pair."], "caution": "The crystal's structure or ground state is in some doubt; see the notes after the results.", "values": {"filled_shells": {"Rb 4p": {"electrons_per_atom": 6.0, "centre_eV": -11.6, "lower_mark_eV": -11.9, "upper_mark_eV": -11.2}, "Ti 3d": {"electrons_per_atom": 1.8, "centre_eV": -5.73, "lower_mark_eV": -7.8, "upper_mark_eV": 0.0}, "F 2p": {"electrons_per_atom": 5.7, "centre_eV": -5.87, "lower_mark_eV": -7.3, "upper_mark_eV": -4.8}}, "shares_within_0.3_eV_of_the_valence_band_top_percent": {"Ti 3d": 83, "F 2p": 14, "the rest": 2}, "shares_within_0.3_eV_of_the_conduction_band_bottom_percent": {"Ti 3d": 82, "F 2p": 15, "the rest": 4}, "shares_of_the_highest_filled_state_percent": {"Ti 3d": 84, "F 2p": 15, "the rest": 2}, "shares_of_the_lowest_empty_state_percent": {"Ti 3d": 82, "F 2p": 14, "the rest": 4}, "other_spins_edge_below_the_valence_band_top_eV": 4.47, "other_spins_edge_above_the_conduction_band_bottom_eV": 0.0, "top_and_bottom_have_opposite_spins": false}, "structure": {"cell": {"a": 6.247, "b": 7.352, "c": 8.674, "alpha": 84.7, "beta": 84.65, "gamma": 67.57}, "sites": [["Rb", "1a", 0, 0, 0], ["Rb", "1a", 0.0425, 0.844, 0.4348], ["Rb", "1a", 0.2952, 0.4072, 0.1056], ["Rb", "1a", 0.525, 0.815, 0.7427], ["Rb", "1a", 0.7632, 0.3937, 0.3853], ["Ti", "1a", 0.2196, 0.3602, 0.6549], ["Ti", "1a", 0.5373, 0.9013, 0.2096], ["F", "1a", 0.1414, 0.1523, 0.6018], ["F", "1a", 0.1322, 0.3013, 0.8595], ["F", "1a", 0.2824, 0.4332, 0.4468], ["F", "1a", 0.2738, 0.5751, 0.7254], ["F", "1a", 0.2023, 1.0916, 0.2353], ["F", "1a", 0.5305, 0.1986, 0.6656], ["F", "1a", 0.4114, 0.7155, 0.1343], ["F", "1a", 0.5225, 0.805, 0.4231], ["F", "1a", 0.5581, 0.9965, -0.0047], ["F", "1a", 0.6736, 0.0984, 0.2567], ["F", "1a", 0.9119, 0.539, 0.6251], ["F", "1a", 0.8685, 0.7053, 0.1884]], "relaxed_in": "r²SCAN+U (U = 1.4 eV on Ti)", "starting_structure": "a calculated one from the Alexandria database"}, "ground_state": {"method": "r²SCAN+U", "program": "our DFT code", "energy_above_hull_meV_per_atom": 35, "magnetic_order": "ferromagnetic", "kind_of_order_is_decided_in_this_method": false}, "notes_on_the_results": {"notes": ["The highest energy at which Rb 4p holds most of the states is −11.23 eV, and the next band begins 3.40 eV above that.", "The remaining notes are on the crystal's structure and ground state.", "The crystal's relaxation moved far from the starting structure.", "The magnetic order is undecided, since the lowest states are too close to rank with confidence.", "The electrons with a U may settle in several states, and this is the lowest that a search found in this cell."]}, "run_times": {"this_property": ["Our DFT code, r²SCAN+U single point with density of states (19 atoms, 100 k-points, 560-point k-mesh for the density of states, spin-polarised): 8.2 min on 16 vCPUs (Intel Xeon)."]}}